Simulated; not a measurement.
{"formula": "Y4HfN5", "space_group": "I4", "property": "surface energy and work function", "of": {"face": "(1 0 1)", "terminations": ["N, with Y at 0.37 Å and N at 0.84 Å beneath it as cut", "Y, with N at 0.47 Å, Y at 0.81 Å, N at 1.24 Å and Hf at 1.65 Å beneath it as cut"]}, "method": {"name": "r²SCAN on a slab", "program": "dft", "known_error": "In our r²SCAN tests, work functions were 0.2 eV too low on average and up to 0.7 (37 faces of 16 crystals), and five elements' mean surface energies within 21% of measurement; compounds' are untested."}, "notes": ["The surface stress is rough: in our test on one face of a metal, it went from 0.8 to 1.9 N/m with the mesh and the thickness.", "The cut breaks 26.3 Y–Y (3.39 to 3.41 Å), 23.4 Y–N (2.40 to 2.54 Å), 11.7 Y–Hf (3.38 to 3.42 Å) and 2.9 Hf–N (2.48 Å) bonds per nm², for the two new faces together.", "The slab's two sides differ, so its energy and stress are their means, and any pair of numbers is in the order of the terminations.", "The slab is bare and stoichiometric. A learned potential (PET-OMat) chose its cut and starting positions, from which r²SCAN relaxed it, with its middle held. A reconstruction may have been missed, and no other thickness was tried.", "The values leave out spin–orbit coupling."], "caution": "Some of these results are doubtful; see the notes after them.", "structure": {"cell": {"a": 7.597, "c": 4.814}, "sites": [["Y", "8c", 0.1005, 0.2993, 0], ["Hf", "2a", 0, 0, 0.5067], ["N", "2a", 0, 0, -0.0091], ["N", "8c", 0.0942, 0.2839, 0.5002]], "relaxed_in": "r²SCAN", "starting_structure": "a calculated one from the Alexandria database", "slab": {"atoms": 30, "thickness_A": 12.2, "surface_cell": {"a": 5.89, "b": 5.89, "gamma": 80.4}}}, "values": {"mean_surface_energy_J_per_m2": 2.01, "work_function_eV": [2.72, 3.15], "mean_tensile_surface_stress_averaged_over_directions_N_per_m": 0.3, "outer_atoms_move_out_from_slab_middle_A": [{"N": -0.28}, {"Y": -0.03}]}, "ground_state": {"method": "r²SCAN", "program": "dft", "energy_above_hull_meV_per_atom": 12, "magnetic_order": "none"}, "notes_on_the_results": {"notes": ["Those differ slightly, which adds to the error of any difference between the runs, and can by itself fail a check.", "Another cut of this face gives 2.0 J/m², as the mean of its two sides."]}, "run_times": {"this_property": ["The learned potential PET-OMat, first guess at the structure, which DFT may not use (10 atoms): 8 s on 4 vCPUs (AMD EPYC).", "The learned potential PET-OMat, screening and relaxations of candidate slabs, 3 runs (at most 112 atoms): from 41 s (1 face) to 2.7 min (14 faces) on 16 vCPUs (AMD EPYC), summing to 4.2 min.", "r²SCAN relaxation in a fixed cell, 4 runs (cell with vacuum, 6 steps): from 47 s (50 atoms, 25 k-points) to 2.5 min (60 atoms, 28 k-points) on 16 vCPUs (AMD EPYC), summing to 5.7 min.", "r²SCAN single point, 5 runs: from 50 s (50 atoms, 64 k-points, cell with vacuum) to 2.4 min (60 atoms, 50 k-points, cell with vacuum) on 16 vCPUs (AMD EPYC), summing to 7.1 min.", "r²SCAN single point, 2 runs (10 atoms): 2.3 min (1,872 k-points) and 4.3 min (1,728 k-points) on 4 vCPUs.", "r²SCAN single point (30 atoms, 144 k-points, cell with vacuum): 63 s on 16 vCPUs (AMD EPYC).", "Together these used 5.3 vCPU-hours.", "These runs were for 4 cuts of its faces together."]}}